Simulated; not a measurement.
{"formula": "Th2RuIr3Si4", "space_group": "P-4m2", "property": "orbital make-up of the electronic states", "method": {"name": "r²SCAN, with Löwdin's projections of the states", "program": "our DFT code", "known_error": "In our tests on 61 crystals, our DFT code and VASP agreed within 0.05 eV on a centre and 1 point on a share nine times in ten, but another choice of orbitals often changes a share by 10 to 60% of itself, and typically moves a centre by 0.1 eV, or by 0.3 for an early metal's d and 0.7 for a metal's p."}, "notes": ["Our DFT code projects the states on free atoms' orbitals, made orthogonal by Löwdin's method, and our own script averages over energy, so counts and shares are approximate.", "A shell's centre is the mean energy of the middle 80% of its filled states, over all its element's atoms, and its marks are the means around their 10% and 90% points. Its count includes its share of the bonds, so a formally empty shell has one too.", "Energies are from the Fermi level, and states are counted down to −12 eV, or −17 for Th 6d and Si 3p. A shell may have gaps between its marks, so its centre is a mean and needn't be a level. Weight in a distant band can pull a mark far out, and the centre too.", "Densities of states are of both spins, and are converged to about 5%, except beside narrow peaks and in dips. Those at the Fermi level are averaged over about 0.1 eV, so beside a steep edge they take in its tail.", "The rest of the states lies in shells that aren't named, such as most elements' outer s, or in no orbital, as between the atoms. Most metals' empty p shells aren't projected on, so their neighbours' counts and shares take in part of that weight.", "The d shell of Th is wide enough to take in part of the neighbours' states, so its weight in the filled states and at the Fermi level can be too high.", "The f shell of Th is empty in the free atom, so its count is mixed in from other states, and its weight in the filled states and at the Fermi level depends much on the projection.", "These states are calculated without spin–orbit coupling, which would split Ir 5d, Th 5f and Th 6d."], "values": {"filled_shells": {"Th 6d": {"electrons_per_atom": 2.8, "centre_eV": -3.17, "lower_mark_eV": -8.1, "upper_mark_eV": -0.5}, "Th 5f": {"electrons_per_atom": 0.6, "centre_eV": -2.16, "lower_mark_eV": -5.5, "upper_mark_eV": -0.3}, "Ru 4d": {"electrons_per_atom": 7.5, "centre_eV": -2.6, "lower_mark_eV": -5.3, "upper_mark_eV": -1.0}, "Ir 5d": {"electrons_per_atom": 8.0, "centre_eV": -3.43, "lower_mark_eV": -5.8, "upper_mark_eV": -1.4}, "Si 3p": {"electrons_per_atom": 2.7, "centre_eV": -3.97, "lower_mark_eV": -6.6, "upper_mark_eV": -0.8}}, "states_at_the_fermi_level_per_eV_per_atom": 0.42, "mean_states_per_eV_per_atom_in_ranges_from_the_fermi_level": {"−1.5 to 0 eV": 0.6, "−0.3 to 0 eV": 0.45, "0 to 0.3 eV": 0.51, "0 to 1.5 eV": 0.37}, "shares_at_the_fermi_level_percent": {"Th 6d": 28, "Si 3p": 23, "Ir 5d": 20, "Ru 4d": 9, "Th 5f": 9, "the rest": 10}, "states_at_the_fermi_level_per_eV_per_atom_of_its_element": {"Th 6d": 0.59, "Th 5f": 0.18, "Ru 4d": 0.4, "Ir 5d": 0.29, "Si 3p": 0.24}}, "structure": {"cell": {"a": 4.212, "c": 9.767}, "sites": [["Th", "2g", 0, 0.5, 0.2544], ["Ru", "1a", 0, 0, 0], ["Ir", "1b", 0.5, 0.5, 0], ["Ir", "2g", 0, 0.5, 0.6267], ["Si", "1c", 0.5, 0.5, 0.5], ["Si", "1d", 0, 0, 0.5], ["Si", "2g", 0, 0.5, 0.8757]], "relaxed_in": "r²SCAN", "starting_structure": "a calculated one from the Alexandria database"}, "ground_state": {"method": "r²SCAN", "program": "our DFT code", "energy_above_hull_meV_per_atom": 0, "magnetic_order": "none"}, "notes_on_the_results": {"notes": ["Within 1.5 eV of the Fermi level the density of states, per eV and atom and averaged over about 0.1 eV, is highest (0.76) at −0.85 eV. Within 1.5 eV of the Fermi level it is lowest (0.22) at +1.15 eV."]}, "run_times": {"this_property": ["Our DFT code, r²SCAN single point with density of states (10 atoms, 324 k-points, 1,792-point k-mesh for the density of states): 30 s on 16 vCPUs (Intel Xeon)."]}}